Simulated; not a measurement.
{"formula": "Ba2OSe", "space_group": "Pmn2_1", "property": "point defect", "of": {"defect": "Co on Ba's site", "site": ["Ba", "2a", 0, 0.07, 0]}, "method": {"name": "HSE06 supercell at one k-point, with the atoms held where r²SCAN+rVV10 left them after a search in PBEsol, and corrected for its size", "program": "VASP 6.6.1, with our DFT code for the band gap and the permittivities, and pydefect 0.10.1 for the correction", "known_error": "Twelve levels of V to Ni in five semiconductors, none an oxide or halide, lay 0.2 eV too near the valence band on average and up to 0.75."}, "notes": ["Charges from +3 to −3 were calculated, in a supercell of 48 atoms whose images lie 10.7 Å apart. There, at one mean-value k-point, away from Γ, VASP relaxed 40 defect structures with PBEsol, and then, with r²SCAN+rVV10, the best at each charge that the defect held. A relaxation stops, often at its first step in the second functional, once it is predicted to gain under 4 meV more in the first or 8 meV in the second, and that gain is counted. One that runs out of steps may have up to 50 meV left. The size correction (after Kumagai and Oba) uses a static permittivity of 13 to 22 by axis. Of two sites it is on the one that is lowest at a charge of +1, by 0.33 eV in PBEsol. Its other charges were started only there, and on another site its levels may differ.", "VASP then ran HSE06 on five of the defect's structures and on the perfect cell, with the atoms held. Those are the states that were stable in r²SCAN or might become so, with any other spin that lay lowest in PBEsol but that neither of the two could hold, and the hybrid hasn't tested any other charge. The valence-band top is the perfect cell's highest level, moved by r²SCAN's step from its k-point to the true top, and the gap of 2.9 eV is HSE06's by our DFT code.", "Only the nearest neighbours are listed, so longer bonds may be left out.", "The remaining notes are on the crystal's structure and ground state.", "The gap in r²SCAN+rVV10 is typically 20 to 30% too narrow, by our tests."], "caution": "Some of these results are doubtful; see the notes after them.", "values": {"host_band_gap_eV": 2.9, "stable_charges": [1, 0, -1], "further_charges_may_be_stable": true, "transition_levels": [{"charges": "+1/0", "above_valence_band_eV": 0.05, "below_conduction_band_eV": 2.85}, {"charges": "0/-1", "above_valence_band_eV": 1.9, "below_conduction_band_eV": 1.0}]}, "structure": {"cell": {"a": 4.107, "b": 8.483, "c": 6.553}, "sites": [["Ba", "2a", 0, 0.07, 0], ["Ba", "2a", 0, 0.6508, 0.0856], ["O", "2a", 0, 0.1251, 0.6207], ["Se", "2a", 0, 0.6479, 0.5933]], "relaxed_in": "r²SCAN+rVV10", "starting_structure": "a calculated one from the Open Quantum Materials Database"}, "ground_state": {"method": "r²SCAN+rVV10", "program": "our DFT code", "energy_above_hull_meV_per_atom": 104, "magnetic_order": "none"}, "notes_on_the_results": {"notes": ["As the Fermi level rises through the gap, the defect's charge goes from +1 to 0, then −1. (+1/0) lies 0.05 eV above the valence-band top and 2.85 eV below the conduction-band bottom. (0/−1) lies 1.90 eV above the valence-band top and 1.00 eV below the conduction-band bottom.", "Counting from the valence-band top, the study from r²SCAN+rVV10's energies, in the same gap, has (+2/+1) at 0.07 eV; (+1/0) at 0.41 eV; (0/−1) at 1.76 eV.", "At a charge of +1, with four unpaired electrons and 77% of the atoms' spin on one Co, it has 1 O at 1.76 Å and 2 Se at 2.29 Å, where Ba had 3 O at 2.53 to 2.75 Å and 2 Se at 3.21 Å (of which 2 O are now 4.05 Å away), and lies 1.3 Å off the site. At a charge of 0, with three unpaired electrons and 89% of the atoms' spin on one Co, it has 1 O at 1.79 Å and 2 Se at 2.39 Å, where Ba had 3 O at 2.53 to 2.75 Å and 2 Se at 3.21 Å (of which 2 O are now 4.11 Å away), and lies 1.4 Å off the site. At a charge of −1, with two unpaired electrons and 96% of the atoms' spin on one Co, it has 1 O at 1.84 Å and 2 Se at 2.52 Å, where Ba had 3 O at 2.53 to 2.75 Å and 2 Se at 3.21 Å (of which 2 O are now 4.12 Å away), and lies 1.4 Å off the site.", "At a charge of +3 the run of a structure that isn't among the stable ones in r²SCAN didn't finish soundly, and is left out.", "Where Co has a partly filled d or f shell, its levels are less sure, since its structures and spins come from semilocal functionals, and a hybrid too can misplace such a shell. At a charge of +3 a state with four unpaired electrons lay lowest in PBEsol, but had some of its charge in a band. So the one that was kept, with no unpaired electrons, may be an excited state, and that charge more stable than it seems.", "The level (+1/0) lies so near the valence-band top that the charge +1 may not be stable. HSE06 often makes so wide a gap too narrow, by a few tenths of an eV or, in the widest, by over 2 eV, so levels may lie further from one edge or both than is given, and one just inside the true gap may be missed.", "The remaining notes are on the crystal's structure and ground state.", "Another structure of this formula, one built by analogy with a form of Ba₂OTe, in space group P4/nmm, lies 75 meV per atom below the crystal."]}, "run_times": {"this_property": ["Our DFT code, r²SCAN single point, 2 runs (8 atoms): 15 s (54 k-points) and 27 s (168 k-points) on 4 vCPUs (Intel Xeon).", "Our DFT code, r²SCAN single point with band energies, 3 runs (8 atoms): from 15 s (54 k-points, bands at 4 k-points) to 45 s (54 k-points, bands at 84 k-points) on 4 vCPUs (Intel Xeon), summing to 77 s.", "Our DFT code, HSE06 single point with band energies (8 atoms, 54 k-points, bands at 4 k-points): 80 s on 16 vCPUs (Intel Xeon).", "Our DFT code, r²SCAN DFPT Γ-point phonons, permittivity and Born charges with their ground state (8 atoms, 72 k-points, further k-points of its own for the field's response): 55 s on 16 vCPUs (Intel Xeon).", "pydefect, finite-size charge corrections, 45 runs: 2 to 3 s each on 4 vCPUs (AMD EPYC), summing to 92 s.", "Its runs, timed or not, include those on the perfect crystal, and the semilocal search for the defect's structures."]}}